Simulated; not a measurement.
{"formula": "Ba2Cu3MgF14", "space_group": "P-1", "property": "magnetic ground state among collinear orders", "method": {"name": "r²SCAN", "program": "dft", "known_error": "On insulators without a U in our tests, it told rightly whether a magnet has a net moment or is an antiferromagnet in 124 of 135, missed measured ordered moments by 0.4 μB on average, and gave an order to 9 of 22 that really have none. Its competing phases and elements may have used any of our builds. Put on one zero, their energies agreed within 0.13 meV per atom in nine of ten, but about one magnetic run in fifty ended in another state."}, "notes": ["The moments are spins alone, and a site's is that within a sphere whose radius is about 0.4 of its atom's shortest bond.", "A label such as Cu1 counts that element's sites, in the structure's order."], "caution": "Some of these results are doubtful; see the notes after them.", "structure": {"cell": {"a": 5.192, "b": 7.256, "c": 14.286, "alpha": 91.52, "beta": 89.59, "gamma": 110.06}, "sites": [["Ba", "2i", 0.2489, 0.6177, 0.3792], ["Ba", "2i", 0.369, 0.6234, 0.8808], ["Cu", "1a", 0, 0, 0], ["Cu", "1b", 0, 0, 0.5], ["Cu", "2i", 0.3718, 0.7656, 0.1273], ["Cu", "2i", 0.3924, 0.77, 0.6267], ["Mg", "2i", 0.0539, 0.9865, 0.7496], ["F", "2i", 0.0103, 0.9009, 0.377], ["F", "2i", 0.0818, 0.7787, 0.2087], ["F", "2i", 0.0913, 0.7546, 0.5449], ["F", "2i", 0.1073, 0.1116, 0.1217], ["F", "2i", 0.1258, 0.6889, 0.7243], ["F", "2i", 0.1751, 0.5091, 0.0857], ["F", "2i", 0.2332, 0.8514, 0.0192], ["F", "2i", 0.3204, 0.2285, 0.2898], ["F", "2i", 0.3232, 0.5071, 0.5904], ["F", "2i", 0.3395, 0.2531, 0.9534], ["F", "2i", 0.3797, 0.1588, 0.4816], ["F", "2i", 0.391, 0.9868, 0.8359], ["F", "2i", 0.4109, 0.0232, 0.661], ["F", "2i", 0.4733, 0.3391, 0.777]], "relaxed_in": "r²SCAN", "starting_structure": "a calculated one from the Materials Project"}, "values": {"magnetic_order": "antiferromagnetic", "kind_of_order_is_decided_in_this_method": true, "net_moment_μB_per_formula_unit": 0.0, "site_moments_μB": {"Cu1": [0.85, -0.85], "Cu2": [0.89, -0.89], "Cu3": [1.16, -1.16], "Cu4": [1.15, -1.15], "F1": [0.08, -0.08], "F2": [0.1, -0.1], "F3": [0.13, -0.13], "F4": [0.07, -0.07], "F5": [0.12, -0.12], "F6": [0.13, -0.13], "F7": [0.04, -0.04], "F8": [0.1, -0.1], "F9": [0.12, -0.12], "F10": [0.14, -0.14], "F11": [0.04, -0.04], "F12": [0.11, -0.11], "F13": [0.11, -0.11], "F14": [0.13, -0.13]}, "list_of_orders": [{"order": "the ground state's order (spins opposed in none of the Cu2–Cu4 pairs at 3.51 Å, all of the Cu1–Cu3 pairs at 3.51 Å, all of the Cu2–Cu4 pairs at 3.57 Å, none of the Cu3–Cu4 pairs at 4.67 Å and all of the Cu1–Cu3 pairs at 5.50 Å)", "energy_meV_per_magnetic_atom": -6.8}, {"order": "spins opposed in none of the Cu2–Cu4 pairs at 3.51 Å, all of the Cu1–Cu3 pairs at 3.51 Å, all of the Cu2–Cu4 pairs at 3.57 Å, none of the Cu3–Cu4 pairs at 4.67 Å and none of the Cu1–Cu3 pairs at 5.50 Å", "energy_meV_per_magnetic_atom": -6.6}, {"order": "spins opposed in all of the Cu2–Cu4 pairs at 3.51 Å, all of the Cu1–Cu3 pairs at 3.51 Å, none of the Cu2–Cu4 pairs at 3.57 Å, none of the Cu3–Cu4 pairs at 4.67 Å and none of the Cu1–Cu3 pairs at 5.50 Å", "energy_meV_per_magnetic_atom": -6.3}, {"order": "parallel spins", "energy_meV_per_magnetic_atom": 0}]}, "ground_state": {"method": "r²SCAN", "program": "dft", "energy_above_hull_meV_per_atom": 26}, "notes_on_the_results": {"notes": ["By their coarse meshes of k-points, the list's energies can be several meV off.", "Started from a learned potential's guess instead, DFT relaxes the crystal into another form, with space group C2/c and 12.91 Å³ per atom, which is 5 meV per atom lower, and which the energy above the hull doesn't count. That form is antiferromagnetic, with moments of up to 1.12 μB within atomic spheres.", "Spins are opposed in all of the Cu1–Cu3 pairs at 3.52 Å and in all of the Cu2–Cu4 pairs at 3.53 Å.", "This is the lowest state found from 47 collinear starts. The list's distances and energies, per Cu, are from rougher runs with fewer k-points, on the structure relaxed from parallel spins. With the two compared states relaxed and with the full k-points, this state lies 12.4 meV per Cu below parallel spins. The list leaves out further states, from −6.3 up.", "Without a U, the gap in r²SCAN of a compound with moments on an open d shell can be several times too narrow."]}}